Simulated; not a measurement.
{"formula": "La5IrSe4", "space_group": "I4/mmm", "property": "relaxed structure and formation energy", "method": {"name": "r²SCAN+rVV10", "program": "dft"}, "notes": ["A learned potential took the relaxation's first steps, and DFT finished it. No distortion of lower symmetry was looked for, except any that an order of spins or orbitals brings, so the crystal may be unstable against one.", "The values with spin–orbit coupling rest on a further run, with no atom moved. All the others leave it out.", "The hull is built from a list of measured and predicted phases of these elements, in the same method. Most of those were relaxed by a learned potential and then loosely by DFT, which in a few left the potential's cell as it was.", "In our tests the cohesive energies of 22 transition metals missed by 0.4 eV per atom on average, and a compound carries its elements' errors in proportion.", "The states at the Fermi level are averaged over about 0.1 eV.", "A label such as La1 counts that element's sites, in the structure's order.", "The formation energy is relative to double hcp La, fcc Ir and trigonal Se.", "Our list of phases has no other structure of this formula, so none was compared."], "structure": {"cell": {"a": 4.306, "c": 30.12}, "sites": [["La", "2a", 0, 0, 0], ["La", "4e", 0, 0, 0.2034], ["La", "4e", 0, 0, 0.4086], ["Ir", "2b", 0, 0, 0.5], ["Se", "4e", 0, 0, 0.102], ["Se", "4e", 0, 0, 0.3051]], "relaxed_in": "r²SCAN+rVV10", "before_relaxation": {"source": "a calculated one from the Alexandria database", "space_group": "I4/mmm", "cell": {"a": 4.316, "c": 30.261}, "sites": [["La", "2a", 0, 0, 0], ["La", "4e", 0, 0, 0.2026], ["La", "4e", 0, 0, 0.4069], ["Ir", "2b", 0, 0, 0.5], ["Se", "4e", 0, 0, 0.1015], ["Se", "4e", 0, 0, 0.304]]}}, "values": {"formation_energy_eV_per_atom": -1.959, "energy_above_hull_meV_per_atom": 23, "cohesive_energy_eV_per_atom": 5.91, "band_gap_eV": 0.0, "states_at_fermi_level_per_eV_per_atom": 0.59, "unenhanced_sommerfeld_coefficient_mJ_per_K2_per_mol_of_atoms": 1.38, "density_g_per_cm3": 7.15, "volume_Å3_per_atom": 27.93, "magnetic_order": "none", "formation_energy_with_spin_orbit_eV_per_atom": -1.951, "band_gap_with_spin_orbit_eV": 0.0, "states_at_fermi_level_with_spin_orbit_per_eV_per_atom": 0.58, "dimensions_of_bonding": 3, "is_polar": false, "nearest_neighbours_Å": {"La–Ir": 2.75, "La–Se": 3.05}, "neighbours": {"La1": "4 Ir at 3.05 Å and 2 Se at 3.07 Å", "La2": "6 Se (1 at 3.05 and 5 at 3.06 Å) [LaSe₆ octahedron, angles 85 to 95°]", "La3": "1 Ir at 2.75 Å and 5 Se (4 at 3.06 and 1 at 3.12 Å)", "Ir": "6 La (2 at 2.75 and 4 at 3.05 Å) [octahedron, uneven bonds]", "Se1": "6 La (1 at 3.05, 4 at 3.06 and 1 at 3.07 Å)", "Se2": "6 La (5 at 3.06 and 1 at 3.12 Å)"}, "lowest_mixture_of_other_formulas": [{"formula": "La6IrSe5", "space_group": "C2/m", "share_of_atoms": 0.96, "formation_energy_eV_per_atom": -2.033, "structure_is_from": "Alexandria"}, {"formula": "LaIr", "space_group": "P6_3/mmc", "share_of_atoms": 0.04, "formation_energy_eV_per_atom": -0.748, "structure_is_from": "Alexandria"}], "energy_above_that_mixture_meV_per_atom": 23}, "notes_on_the_results": {"notes": ["Through its 2 Se, La1 shares corners with 10 La (La–Se–La 84 to 180°). Through its 6 Se, La2 shares edges with 12 La, and corners with 6 La (La–Se–La 170 to 180°). Through its 5 Se, La3 shares edges with 8 La, and corners with 9 La (La–Se–La 84 to 180°). That count leaves out Ir.", "The relaxed crystal is itself among the listed phases, one from Alexandria.", "No lower state came from starting with parallel spins."], "on_the_method": {"known_error": "On compounds with a large volume per atom in our tests, it missed measured formation enthalpies by 0.06 eV per atom and volumes by 1.7% on average. Its competing phases and elements may have used any of our builds. Put on one zero, their energies agreed within 0.13 meV per atom in nine of ten, but about one magnetic run in fifty ended in another state."}}, "run_times": {"relaxation_and_ground_state": ["The learned potential PET-MAD, first guess at the structure, which DFT may not use (10 atoms): 11 s on 4 vCPUs (AMD EPYC).", "r²SCAN+rVV10 single point, 5 runs (10 atoms): from 9 s (128 k-points, light settings) to 20 s (324 k-points) on 4 vCPUs (AMD EPYC), summing to 83 s.", "r²SCAN+rVV10 relaxation (10 atoms, 144 k-points, 6 steps): 11 s on 16 vCPUs (AMD EPYC).", "r²SCAN+rVV10 single point with band energies (10 atoms, 243 k-points, bands at 91 k-points): 14 s on 16 vCPUs (AMD EPYC).", "r²SCAN+rVV10 single point with density of states (10 atoms, 81 k-points, 648-point k-mesh for the density of states): 11 s on 16 vCPUs (AMD EPYC).", "r²SCAN+rVV10+SOC single point with density of states (10 atoms, 81 k-points, 648-point k-mesh for the density of states): 37 s on 16 vCPUs (AMD EPYC).", "Together these used 26 vCPU-minutes."]}}